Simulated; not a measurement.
{"formula": "TmTiGe", "space_group": "P4/nmm", "property": "electric field gradients and quadrupole couplings", "method": {"name": "r²SCAN", "program": "our DFT code", "known_error": "In our tests on 74 crystals, none a known magnet or with a U, 83 quadrupole couplings lay typically 10% from the measured ones, but small ones can be far off, and in four salts with nearly degenerate d orbitals Fe's Mössbauer splittings were mostly 1.6 to 3 times too large."}, "notes": ["The gradients are for atoms at rest. Vzz is the tensor's principal value of largest size. A coupling is the size of eQVzz/h, for the isotope's tabulated quadrupole moment Q (Stone, IAEA, INDC(NDS)-0833, 2021).", "The gradients are those of the magnetic state, whose order, uneven filling of the orbitals or slight distortion can give a site a gradient or an asymmetry that the structure's symmetry forbids. Where it makes a site's atoms differ, the largest is given. An NQR line leaves out the hyperfine field of that order, which would split it.", "In our tests on five metals of lanthanides with 4f in the core, each relaxed in both codes, our DFT code's and VASP's gradients at atoms other than the lanthanide and Pt differed by up to a quarter, and small ones and their asymmetries by more.", "Any hyperfine field from the 4f moments of Tm is left out.", "The remaining notes are on the crystal's structure and ground state.", "Tm is calculated as trivalent, with its 4f electrons held in the core, so their moment and levels are left out. Its PAW file is pslibrary's, regenerated with an added f projector that was set by agreement with VASP.", "r²SCAN can give a metal moments that are too large, or that the real one lacks, and can choose the wrong order."], "caution": "Some of these results are doubtful; see the notes after them.", "structure": {"origin_choice": 2, "cell": {"a": 4.004, "c": 7.586}, "sites": [["Tm", "2c", 0.25, 0.25, 0.3469], ["Ti", "2a", 0.75, 0.25, 0], ["Ge", "2c", 0.25, 0.25, 0.7515]], "relaxed_in": "r²SCAN", "starting_structure": "a calculated one from the Materials Project"}, "values": {"sites": {"Tm": {"Vzz_1e21_V_per_m2": null}, "Ti": {"Vzz_1e21_V_per_m2": -0.35, "asymmetry": 0.0, "Vzz_axis": "along c", "isotope": "49Ti", "quadrupole_coupling_size_MHz": 2.06, "highest_NQR_line_MHz": 0.442}, "Ge": {"Vzz_1e21_V_per_m2": 1.33, "asymmetry": 0.0, "isotope": "73Ge", "quadrupole_coupling_size_MHz": 6.28, "highest_NQR_line_MHz": 1.05}}}, "ground_state": {"method": "r²SCAN", "program": "our DFT code", "energy_above_hull_meV_per_atom": 0, "magnetic_order_without_4f_moments": "ferromagnetic"}, "notes_on_the_results": {"notes": ["In 10²¹ V/m², Vzz comes out as −7.35 (asymmetry 0.00) at Tm. That isn't given as a value, since the 4f electrons are frozen as a round shell, which leaves out their own gradient.", "At Ti, a coarser mesh of k-points changes the gradient by 7%.", "At Ge, a coarser mesh of k-points may change the gradient by up to a quarter, or by 0.04 × 10²¹ V/m² where it is small.", "The remaining notes are on the crystal's structure and ground state.", "Learned potentials relaxed some other structures of this formula and put them higher, and DFT didn't calculate them, so one may still be lower."]}, "run_times": {"this_property": ["Our DFT code, r²SCAN single point with electric field gradients, 2 runs (6 atoms, spin-polarised): 15 s (1,452 k-points) and 35 s (3,150 k-points) on 16 vCPUs (AMD EPYC)."]}}